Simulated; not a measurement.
{"material": "Fm-3m NbN(100) on P4₂/mnm MoO₂(001)", "family": "joints between two conductors", "design": {"substrate": "MoO2 P4_2/mnm", "film": "NbN", "fit": 1}, "method": "One abrupt interface between two stoichiometric slabs in vacuum, at 0 K, with the film strained to the substrate. Indices are on the axes of each space group's standard setting. Each crystal was relaxed beforehand in r²SCAN+rVV10 in VASP. The learned potential PET-MAD ranked its faces and endings, and with D3 chose the arrangement, and but for magnetic metals and some other magnets set the film's thinning and inner displacements and each slab's far face, which DFT holds as they are. r²SCAN+rVV10 in our DFT code (PAW, 480 eV, dipole correction) relaxed up to 6 Å on each side of the interface, and the same atoms of each slab alone, for up to three pairs of endings. The values are those of the pair with the highest work of separation less the cost of its two cuts, which is the potential's less what the bare slabs gain in DFT.", "check_against_measurements": {"summary": "The works were compared with published values for 30 pairs. The 6 pairs of solid elements, whose values rest on estimated surface energies, were 0.27 J/m² off (root mean square), but the 24 of a metal on a carbide, nitride or boride, mostly measured as liquid drops and then raised by 28% (the median by which the solid metals' calculated surface energies exceed their liquids' measured surface tensions), were 1.3 J/m² too high on average, and their differences hardly beat predicting none (1.15 against 1.26 J/m²). The work functions of 41 faces, nearly all of elements, were 0.31 eV off, and 0.11 eV too low on average. Works between other compounds, and the distance, are unchecked. About a fifth of the library was added after this comparison: most of its magnets, ordered alloys and semimetals, every crystal of over 24 atoms, and those with Pr, Nd or a noble gas.", "properties": {"work of separation": {"bar": "missed, with an error in a change of 1.18 J/m², against a bar of 0.45 and 1.44 for predicting no change", "least_change_taken_as_resolved": "1.45 J/m²"}, "contact potential": {"bar": "missed, with an error in a change of 0.41 eV, against a bar of 0.30 and 0.82 for predicting no change", "least_change_taken_as_resolved": "0.45 eV"}}}, "warnings": ["MoO₂ is taken to have no magnetic order, and so has no spin here, whether or not r²SCAN would give it a moment.", "Nothing tests how far the two crystals would react in time, or whether this interface could be grown. Other faces, endings or oxygen contents can give very different values."], "substrate": {"formula": "MoO2", "space_group": "P4_2/mnm", "lattice_lengths_A": [4.912, 4.912, 2.706], "face": "(001)", "cells_in_the_ending": 1, "outer_planes_before_relaxing": "MoO₂, MoO₂ at 1.4 Å, MoO₂ at 2.7 Å", "on_the_relaxed_bare_face": "each element's outermost atom lies at a depth of 0.0 Å for O and 0.2 Å for Mo", "bare_work_function_eV": 4.42}, "film": {"formula": "NbN", "space_group": "Fm-3m", "lattice_lengths_A": [4.404, 4.404, 4.404], "face": "(100)", "cells_in_the_ending": 1, "outer_planes_before_relaxing": "NbN, NbN at 2.2 Å", "on_the_relaxed_bare_face": "each element's outermost atom lies at a depth of 0.0 Å for N and 0.3 Å for Nb", "note": "The lattice lengths are the unstrained crystal's, and the bare levels the strained film's.", "bare_work_function_eV": 2.92}, "fit": "5 cells of NbN(100) on 2 of MoO₂(001), with [031] along [110], in 48.3 Å² and 114 atoms; the film is strained by −0.2% and −0.2% in the plane and +0.4% along its normal", "values": {"work_of_separation_J_per_m2": 2.24, "shortest_distance_across_A": 1.99, "contact_potential_eV": -1.5}, "standard_errors": {}, "definitions": {"work_of_separation_J_per_m2": "The energy to part the interface into two relaxed slabs, with the film still strained.", "shortest_distance_across_A": "The shortest distance between an atom of the substrate and one of the film.", "contact_potential_eV": "The film's work function less the substrate's, on the bare faces that join."}, "search": ["the learned potential PET-MAD, with D3's dispersion, relaxed 32 placings, and has a work of separation of 1.92 J/m² for this one", "MoO₂ ends, before relaxing and in one cell of its face, in MoO₂, MoO₂ at 1.4 Å, MoO₂ at 2.7 Å", "NbN ends, before relaxing and in one cell of its face, in NbN, NbN at 2.2 Å"], "other_endings": [], "bonding": "shortest distance across 1.99 Å (N–Mo, the film's atom first); contacts within 1.17 times their covalent radii and 0.7 Å of both atoms' shortest: N–Mo 6.2 per nm² at 1.99–2.42 Å, Nb–O 10.4 per nm² at 2.02–2.62 Å, Nb–Mo 6.2 per nm² at 2.47–2.79 Å", "structure": {"cell_A": [[4.912, 4.912, 0.0], [-4.912, 4.912, 0.0], [0.0, 0.0, 38.4]], "symbols": "Mo O O Mo O O Mo O O Mo O O Mo O O Mo O O Mo O O Mo O O Mo O O Mo O O Mo O O Mo O O Mo O O Mo O O Mo O O Mo O O Mo O O Mo O O Nb N Nb N Nb N Nb N Nb N Nb N Nb N Nb N Nb N Nb N Nb N Nb N Nb N Nb N Nb N Nb N Nb N Nb N Nb N Nb N Nb N Nb N Nb N Nb N Nb N Nb N Nb N Nb N Nb N Nb N", "substrate_atoms": 54, "positions_from_the_learned_potential_A": [[-0.0, 9.82, 7.43], [-1.3, 8.52, 7.18], [-3.61, 6.22, 7.18], [-2.46, 7.36, 8.54], [-1.09, 6.0, 8.58], [1.09, 3.82, 8.58], [0.0, 9.82, 9.87], [-1.38, 8.45, 9.86], [-3.53, 6.29, 9.87], [-2.46, 7.37, 11.1], [-1.06, 5.97, 11.28], [1.06, 3.85, 11.28], [0.0, 0.0, 12.69], [3.53, 3.53, 12.69], [1.38, 1.38, 12.69], [-2.42, 7.39, 14.12], [-1.09, 6.0, 13.99], [1.09, 3.81, 13.98], [0.07, 0.07, 15.21], [3.61, 3.61, 15.34], [-3.47, 6.32, 15.41], [-2.32, 7.47, 16.64], [-1.05, 5.88, 16.73], [0.99, 3.77, 16.69], [0.16, 0.27, 18.09], [-1.22, 8.56, 18.08], [-3.16, 6.58, 18.26], [-0.0, 4.91, 7.43], [-1.3, 3.61, 7.18], [1.31, 6.22, 7.18], [2.45, 7.36, 8.54], [3.82, 6.0, 8.58], [1.09, 8.73, 8.58], [0.0, 4.91, 9.87], [-1.38, 3.53, 9.86], [1.38, 6.29, 9.87], [2.46, 7.37, 11.1], [3.85, 5.97, 11.28], [1.06, 8.76, 11.28], [0.0, 4.91, 12.69], [-1.38, 3.53, 12.69], [1.38, 6.29, 12.69], [2.42, 7.34, 14.11], [-1.09, 1.11, 13.99], [-3.82, 3.83, 13.99], [-0.06, 4.84, 15.22], [-1.44, 3.5, 15.41], [1.3, 6.21, 15.32], [2.32, 7.27, 16.63], [-1.0, 1.11, 16.71], [-3.83, 3.98, 16.73], [-0.21, 4.61, 18.1], [-1.8, 3.32, 18.15], [1.39, 6.01, 18.0], [-0.61, 4.26, 30.95], [-1.59, 6.23, 31.22], [-1.59, 6.23, 29.02], [-0.61, 4.27, 28.83], [-0.61, 4.26, 26.67], [-1.59, 6.23, 26.67], [-1.77, 6.2, 24.46], [-0.65, 4.18, 24.44], [-0.71, 4.17, 22.16], [-1.49, 6.19, 22.25], [-1.78, 6.11, 20.06], [-0.49, 4.25, 20.06], [2.34, 3.28, 30.95], [1.36, 5.25, 31.22], [1.36, 5.25, 29.02], [2.34, 3.28, 28.83], [2.34, 3.28, 26.67], [1.35, 5.24, 26.67], [1.43, 5.28, 24.41], [2.22, 3.29, 24.6], [2.28, 3.17, 22.45], [1.32, 5.12, 22.22], [1.44, 5.33, 19.88], [2.3, 3.24, 20.34], [3.32, 6.23, 30.95], [-2.57, 3.28, 31.22], [-2.57, 3.28, 29.02], [3.32, 6.23, 28.83], [3.32, 6.23, 26.67], [-2.58, 3.28, 26.67], [-2.63, 3.04, 24.49], [3.45, 6.07, 24.46], [3.25, 6.26, 22.24], [-2.65, 3.32, 22.32], [-2.46, 3.14, 20.1], [3.46, 6.08, 19.98], [-3.56, 5.25, 30.95], [0.38, 2.3, 31.22], [0.38, 2.3, 29.02], [-3.55, 5.25, 28.83], [-3.56, 5.24, 26.67], [0.37, 2.3, 26.67], [0.44, 2.14, 24.41], [-3.63, 5.0, 24.46], [-3.51, 5.29, 22.26], [0.31, 2.25, 22.14], [0.49, 2.23, 19.89], [-3.65, 5.0, 20.07], [0.37, 7.21, 30.95], [-0.61, 9.17, 31.22], [-0.61, 9.18, 29.02], [0.38, 7.21, 28.83], [0.37, 7.21, 26.67], [-0.61, 9.17, 26.67], [-0.67, 8.94, 24.48], [0.25, 7.02, 24.56], [0.48, 7.13, 22.4], [-0.62, 9.13, 22.28], [-0.7, 8.84, 20.04], [0.39, 7.12, 20.27]], "relaxed_positions_A": [[-0.0, 9.82, 7.43], [-1.3, 8.52, 7.18], [-3.61, 6.22, 7.18], [-2.46, 7.36, 8.54], [-1.09, 6.0, 8.58], [1.09, 3.82, 8.58], [0.0, 9.82, 9.87], [-1.38, 8.45, 9.86], [-3.53, 6.29, 9.87], [-2.46, 7.37, 11.1], [-1.06, 5.97, 11.28], [1.06, 3.85, 11.28], [0.0, 0.0, 12.69], [3.53, 3.53, 12.69], [1.38, 1.38, 12.69], [-2.43, 7.39, 14.11], [-1.09, 6.0, 13.97], [1.09, 3.81, 13.97], [0.06, 0.06, 15.21], [3.6, 3.59, 15.35], [-3.48, 6.31, 15.42], [-2.32, 7.43, 16.65], [-1.04, 5.91, 16.69], [0.96, 3.8, 16.62], [0.16, 0.21, 18.07], [-1.19, 8.49, 18.07], [-3.34, 6.64, 18.17], [-0.0, 4.91, 7.43], [-1.3, 3.61, 7.18], [1.31, 6.22, 7.18], [2.45, 7.36, 8.54], [3.82, 6.0, 8.58], [1.09, 8.73, 8.58], [0.0, 4.91, 9.87], [-1.38, 3.53, 9.86], [1.38, 6.29, 9.87], [2.46, 7.37, 11.1], [3.85, 5.97, 11.28], [1.06, 8.76, 11.28], [0.0, 4.91, 12.69], [-1.38, 3.53, 12.69], [1.38, 6.29, 12.69], [2.42, 7.35, 14.11], [-1.07, 1.1, 13.98], [-3.82, 3.83, 13.99], [-0.05, 4.85, 15.2], [-1.43, 3.51, 15.4], [1.32, 6.22, 15.32], [2.37, 7.26, 16.61], [-1.0, 1.09, 16.7], [-3.82, 3.98, 16.73], [-0.16, 4.62, 18.11], [-1.69, 3.31, 18.12], [1.4, 5.98, 18.01], [-0.57, 4.17, 30.95], [-1.55, 6.13, 31.22], [-1.55, 6.14, 29.02], [-0.57, 4.17, 28.83], [-0.57, 4.17, 26.67], [-1.55, 6.13, 26.67], [-1.71, 6.18, 24.52], [-0.53, 4.18, 24.47], [-0.59, 4.17, 22.15], [-1.41, 6.16, 22.34], [-1.73, 6.09, 20.16], [-0.44, 4.23, 20.04], [2.38, 3.19, 30.95], [1.4, 5.15, 31.22], [1.4, 5.15, 29.02], [2.38, 3.19, 28.83], [2.38, 3.18, 26.67], [1.39, 5.15, 26.67], [1.48, 5.35, 24.53], [2.48, 3.38, 24.56], [2.36, 3.09, 22.44], [1.45, 5.08, 22.27], [1.55, 5.31, 19.91], [2.35, 3.24, 20.33], [3.36, 6.13, 30.95], [-2.53, 3.19, 31.22], [-2.53, 3.19, 29.02], [3.36, 6.14, 28.83], [3.36, 6.13, 26.67], [-2.54, 3.18, 26.67], [-2.53, 3.0, 24.5], [3.55, 6.14, 24.34], [3.37, 6.2, 22.05], [-2.51, 3.29, 22.31], [-2.41, 3.0, 20.08], [3.6, 5.98, 19.78], [-3.52, 5.15, 30.95], [0.42, 2.2, 31.22], [0.41, 2.21, 29.02], [-3.51, 5.15, 28.83], [-3.52, 5.15, 26.67], [0.41, 2.2, 26.67], [0.62, 2.18, 24.5], [-3.42, 5.03, 24.35], [-3.44, 5.26, 22.09], [0.37, 2.23, 22.27], [0.58, 2.17, 20.01], [-3.57, 4.93, 19.92], [0.41, 7.12, 30.95], [-0.57, 9.08, 31.22], [-0.57, 9.08, 29.02], [0.41, 7.12, 28.83], [0.41, 7.11, 26.67], [-0.57, 9.08, 26.67], [-0.42, 9.2, 24.56], [0.27, 7.15, 24.51], [0.61, 7.09, 22.37], [-0.52, 9.07, 22.26], [-0.64, 8.8, 20.06], [0.41, 7.05, 20.25]], "largest_force_eV_per_A": 0.077}, "run_times": ["structure search with the learned potential PET-MAD and D3 (114 atoms): 226 s on 16 vCPUs (AMD EPYC).", "r²SCAN+rVV10 relaxation of a slab in our DFT code, 4 runs (54 to 114 atoms): 23 to 373 s each on 16 vCPUs (Intel Xeon).", "r²SCAN+rVV10 single point of a slab in our DFT code, 3 runs (54 to 114 atoms): 53 to 317 s each on 16 vCPUs (Intel Xeon)."]}